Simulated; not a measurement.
{"step": "HCHO* → HCO* + H*", "covered_by": "(CH3)3CN*, 5 in the cell, or 2.9 a nm²", "face": "Mo(110)", "about": "Part of a network of reactions for the thermal atomic layer deposition of Mo on itself. The slab was cut from the crystal at rev-vdW-DF2's lattice (a = 3.149 Å), and is 6.7 Å thick, with its lowest 50% of atoms held. In rev-vdW-DF2's tests of this slab with Cl, CO and an adatom, a finer k-mesh than the energies' moved an energy of adsorption by up to 0.03 eV (1.5%), a wider cell (where the site was the same) by 0.02 eV (0.8%), and more held layers by 0.02 eV (0.9%), where the percentages are of those energies' mean size. ", "method": "Plane-wave PAW DFT in our DFT code. rev-vdW-DF2 made the structures and vibrations, from starts that learned potentials proposed, and r²SCAN+rVV10, optB88-vdW and RPBE are single points on those structures. optB88-vdW is close kin to rev-vdW-DF2, so their agreement shows little. RPBE has no dispersion, so it binds large fragments too weakly, to the slab and to each other. A star marks what is adsorbed. Energies are electronic, with no zero-point energy unless they say so. PET-MAD ran with D3 dispersion. The slab is Mo100, with its lowest 50 atoms held, in a cell of 1.75 nm² by 25 Å, with a dipole correction. Its k-mesh is 2×2 shifted for structures and 3×3 for energies, which are extrapolated from a Gaussian smearing of 0.2 eV. Each energy had a search for lower electronic states. rev-vdW-DF2's also tested for a magnet, and the other methods have spin only where it found one. In a bond or a structure the slab's atoms are marked (s) and the layer's (l), and z is from the slab's highest atom under the layer alone. Atoms count as bonded within 1.22 times the sum of their covalent radii plus 0.1 Å, and hollows of different stacking aren't told apart. Wavenumbers are with the slab held still, so by the reduced mass the stretch of a bond to one of its atoms is too low, by up to about half where that atom is much the lighter. The layer is held still too, so the stretch of a heavy atom's bond to one of its light atoms can be several times too low. The layer's copies are spectators, and whatever the equation names is added to them. Every structure has that same count, which stay whole on the slab but are arranged anew, and its energy is taken against the layer alone, as its own search arranged it, which needn't be the lowest way. What is added can squeeze the spectators into the rest of a small cell, which can cost more than on a wide face at this coverage. Only a metal atom that is added, bare or in a complex, may bond to spectators, and not if one of its ligands is their like. Any other bond to one counts as another species, and so as another step. Whether such a layer would form, or last at a process's temperature, isn't tested here. Each reactant and product is at its lowest found, in a cell of its own with the whole layer.", "the_layer_alone_in_rev-vdW-DF2": {"copies_by_their_bonds": {"N to 3 Mo": 5}}, "search": "The learned potential PET-MAD began 18 scans and 40 guesses with the bonds half made, tried tops in 64 further arrangements of the spectators, and refined the lowest. DFT tried 3 of its lowest paths, and a lower one may exist. Moves between sites, of the spectators too, are taken to be faster than the step.", "known_errors": ["Against 15 barriers of small molecules on Ru, Rh, Ir and NiAl, derived from measurements (three are those of functionals that match molecular beams, one of them RPBE), the mean absolute error was 0.41 eV (46% of the mean size) in rev-vdW-DF2, 0.50 (55%) in r²SCAN+rVV10, 0.35 (39%) in optB88-vdW and 0.16 (18%) in RPBE. On average rev-vdW-DF2 put the 7 from the gas 0.56 eV (77%) too low, the 5 splittings on the surface 0.29 eV (31%) too low and the 3 recombinations 0.28 eV (22%) too high. In rev-vdW-DF2, 29 differences between them of over 0.2 eV (0.87 on average) were 58% off, and 86% had the right sign. So rev-vdW-DF2 missed our pass mark (0.2 eV and 25%, with differences under 50% off and 85% right in sign). RPBE met it. Trends between faces are barely tested. No measured case had a halogen, a precursor or a large ligand, or was on Mo or a silicide.", "That check is of clean faces. Among spectators only two values were checked, water's binding among O on Ru and CO's barrier to burning among O on Rh (with 0.44 of a layer, against the measured 0.5), and the mean absolute error was 0.18 eV (20% of the mean size) in rev-vdW-DF2, 0.33 (37%) in r²SCAN+rVV10, 0.18 (21%) in optB88-vdW and 0.27 (30%) in RPBE. These are too few for a pass.", "A lower arrangement may exist. A fragment that is no step's reactant has seldom had such a start.", "Of 161 random states and tops on covered faces, a search twice as long from another seed found one lower by over 0.1 eV for 29 (18%), by 1.12 eV at most, and only a higher one for 25. It found one for 1 of the 2 that had none.", "In 14 random cases with no spin in the narrower cells, VASP's r²SCAN+rVV10 gave the saddles' heights over their two ends within 0.008 eV of this program's on average (1.0% of their mean size), and 0.04 eV at worst."], "outcome": "The top is a saddle that was converged on DFT's forces, with a negative curvature along its mode. DFT relaxations from its two sides gave the structures before and after it. Those could stop at 0.05 eV/Å, so either may be a shelf and no true minimum.", "top_above_the_reactants_eV": {"covered": {"rev-vdW-DF2": 0.35, "r²SCAN+rVV10": 0.37, "optB88-vdW": 0.38, "RPBE": 0.38, "range": "0.03 eV, 8% of their mean size (0.03 eV without RPBE)"}, "clean": {"rev-vdW-DF2": 0.41, "r²SCAN+rVV10": 0.43, "optB88-vdW": 0.43, "RPBE": 0.42}}, "top_above_the_free_molecule_eV": {"covered": {"rev-vdW-DF2": -1.8, "r²SCAN+rVV10": -2.03, "optB88-vdW": -1.74, "RPBE": -0.7, "range": "1.33 eV, 85% of their mean size (0.29 eV without RPBE)", "signs": "agree"}, "clean": {"rev-vdW-DF2": -1.98, "r²SCAN+rVV10": -2.25, "optB88-vdW": -1.9, "RPBE": -1.15}}, "top_above_the_products_eV": {"covered": {"rev-vdW-DF2": 0.75, "r²SCAN+rVV10": 0.78, "optB88-vdW": 0.76, "RPBE": 0.78, "range": "0.03 eV, 4% of their mean size (0.03 eV without RPBE)"}, "clean": {"rev-vdW-DF2": 0.87, "r²SCAN+rVV10": 0.93, "optB88-vdW": 0.88, "RPBE": 0.84}}, "reaction_energy_eV": {"covered": {"rev-vdW-DF2": -0.4, "r²SCAN+rVV10": -0.41, "optB88-vdW": -0.38, "RPBE": -0.4, "range": "0.03 eV, 8% of their mean size (0.03 eV without RPBE)", "signs": "agree"}, "clean": {"rev-vdW-DF2": -0.46, "r²SCAN+rVV10": -0.49, "optB88-vdW": -0.44, "RPBE": -0.42}}, "rise_of_the_top_from_the_clean_face_eV": {"rev-vdW-DF2": 0.18, "r²SCAN+rVV10": 0.21, "optB88-vdW": 0.16, "RPBE": 0.45, "range": "0.29 eV, 116% of their mean size (0.05 eV without RPBE)", "signs": "agree"}, "rates": {"about": "By transition-state theory, at kT/h over the highest in free energy of the top and the two sides, with no tunnelling, diffusion or count of equivalent paths. Where two fragments meet, a constant is per site, and is to be multiplied by both coverages. The adsorbate's atoms vibrate harmonically on a rigid slab, with imaginary modes and those under 50 cm⁻¹ raised to that, which understates the entropy of what is loosely bound. They leave out the layer's own vibrations and the entropy of its arrangements.", "°C": [200, 300, 400], "forward": {"rev-vdW-DF2_zero_point_change_to_the_top_eV": -0.13, "rev-vdW-DF2_prefactor_over_the_top_at_300_°C_per_s": "1.1e+13", "log10_rate_constant_per_s": {"rev-vdW-DF2": [10.5, 11.0, 11.4], "r²SCAN+rVV10": [10.4, 10.9, 11.3], "optB88-vdW": [10.2, 10.8, 11.2], "RPBE": [10.3, 10.8, 11.2], "range": [0.3, 0.2, 0.2], "range_without_RPBE": [0.3, 0.2, 0.2]}}, "backward": {"rev-vdW-DF2_zero_point_change_to_the_top_eV": -0.01, "rev-vdW-DF2_prefactor_over_the_top_at_300_°C_per_s": "9.4e+12", "log10_rate_constant_per_s": {"rev-vdW-DF2": [5.0, 6.4, 7.4], "r²SCAN+rVV10": [4.8, 6.2, 7.3], "optB88-vdW": [5.0, 6.4, 7.4], "RPBE": [4.7, 6.2, 7.3], "range": [0.3, 0.2, 0.1], "range_without_RPBE": [0.2, 0.2, 0.1]}}, "from_the_gas": {"about": "Of an ideal gas that is trapped at every collision, and then either leaves or takes this step, on 15 sites a nm². It assumes a free way to where the path begins, which may be a ready hole in the layer, so the real chance may be orders of magnitude lower.", "collisions_per_site_and_s_at_10_Pa": [15000.0, 13000.0, 12000.0], "log10_chance_per_collision_if_the_way_in_is_free": {"rev-vdW-DF2": [0.0, 0.0, 0.0], "r²SCAN+rVV10": [0.0, 0.0, 0.0], "optB88-vdW": [0.0, 0.0, 0.0], "RPBE": [0.0, 0.0, 0.0], "range": [0.0, 0.0, 0.0], "range_without_RPBE": [0.0, 0.0, 0.0]}}}, "in_rev-vdW-DF2": {"apart": {"HCHO*": "C to 3 Mo; H to 1 Mo; O to 2 Mo", "HCO*": "C to 3 Mo; O to 2 Mo", "H*": "H to 3 Mo"}, "along_the_path": {"before": {"eV_against_the_top_on_the_structures_mesh": -0.35, "parting_C1–H2_Å": 1.16, "bonded": "C to 3 Mo; H to 1 Mo; O to 2 Mo"}, "top": {"eV_against_the_top_on_the_structures_mesh": 0.0, "parting_C1–H2_Å": 1.6, "bonded": "C to 3 Mo; H to 1 Mo; O to 2 Mo"}, "after": {"eV_against_the_top_on_the_structures_mesh": -0.88, "parting_C1–H2_Å": 3.15, "bonded": "C to 3 Mo; H to 3 Mo; O to 2 Mo"}}, "at_the_top": {"bonds_to_the_slab_Å": {"C1–Mo(s)": [2.15, 2.45, 2.46], "H2–Mo(s)": [1.8], "O4–Mo(s)": [2.15, 2.15]}, "own_bonds_Å": {"C1–H3": 1.1, "C1–O4": 1.41}, "bader_charge_e": -1.2, "bader_charges_e": {"C1": -0.01, "H2": -0.16, "H3": 0.04, "O4": -1.07}, "work_function_eV": {"the_layer_alone": 3.5, "with_it": 3.5}, "wavenumbers_cm-1": "978i 186 251 345 405 524 641 838 923 1195 1676 2941", "to_the_nearest_spectators_Å": ["H2–H(l) 2.14", "O4–H(l) 2.32", "H3–H(l) 2.40"], "structure_Å": "C1 0.00 0.00 1.54; H2 -0.29 -1.57 1.61; H3 -0.43 0.26 2.53; O4 1.41 -0.02 1.60; Mo(s) 1.28 1.49 0.08; Mo(s) -0.64 -1.21 -0.11; Mo(s) -1.33 1.36 -0.01; Mo(s) 2.22 -1.13 -0.06; H(l) 0.75 -2.72 3.09; H(l) 1.59 1.37 3.45; H(l) -2.60 1.18 2.98"}}, "notes": ["Some of the clean face's values are from a cell of another width."], "doubts": ["The barrier to getting through the layer from the gas has no estimate here, and may be what limits this step."], "run_times": ["a search for a fragment's layers with the learned potential PET-MAD (226 atoms): 4,236 s on 16 vCPUs (AMD EPYC).", "anneals by molecular dynamics, and relaxations with a learned potential, and not DFT (170 atoms): 142 s on one shared H100.", "relaxations with a learned potential, and not DFT (170 atoms): 2 s on one shared H100.", "rev-vdW-DF2 relaxation of a slab in our DFT code, 4 runs (170 atoms): 277 to 563 s each on 16 vCPUs (AMD EPYC).", "a run of our DFT code that needed more memory, 2 runs (170 to 174 atoms): 297 to 409 s each on 16 vCPUs (AMD EPYC).", "rev-vdW-DF2 single point on a slab in our DFT code, with a search for lower electronic states, 2 runs (170 to 174 atoms): 303 to 326 s each on 32 vCPUs (AMD EPYC).", "a search for a fragment's poses with the learned potential PET-MAD (104 atoms): 108 s on 16 vCPUs (AMD EPYC).", "a search for a step's saddles with the learned potential PET-MAD, 2 runs (104 to 174 atoms): 642 to 2,419 s each on 16 vCPUs (AMD EPYC).", "a search for a fragment's poses among spectators with the learned potential PET-MAD (174 atoms): 1,393 s on 16 vCPUs (AMD EPYC).", "rev-vdW-DF2 search for a saddle and its ends in our DFT code, with the learned potential PET-MAD choosing the steps (174 atoms): 2,801 s on 16 vCPUs (AMD EPYC).", "r²SCAN+rVV10 single point on a slab in our DFT code, with a search for lower electronic states, 2 runs (170 to 174 atoms): 345 to 481 s each on 16 vCPUs (AMD EPYC, Intel Xeon).", "optB88-vdW single point on a slab in our DFT code, with a search for lower electronic states, 2 runs (170 to 174 atoms): 108 to 178 s each on 16 vCPUs (AMD EPYC).", "RPBE single point on a slab in our DFT code, with a search for lower electronic states, 2 runs (170 to 174 atoms): 95 to 96 s each on 16 vCPUs (AMD EPYC).", "rev-vdW-DF2 single point on a slab in our DFT code, with a search for lower electronic states (170 atoms): 82 s on 16 vCPUs (AMD EPYC).", "rev-vdW-DF2 force constants of an adsorbate by finite differences in our DFT code (174 atoms): 871 s on 16 vCPUs (AMD EPYC)."]}